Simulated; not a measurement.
{"subject": "A step of wet etching: the Si–Ge bond of Si(GeH₃)₃–GeH₃, attacked in water by peracetic acid with HF, as an oxidant, with 3 further water molecules", "context": "The cluster is a free molecule that stands for one site of SiGe, with no lattice to hold it. The etchant is met in mixtures of HF, H₂O₂ and acetic acid. Clusters and etchants are crossed systematically, so this needn't be a workable etch, and one step's rate isn't a film's etch rate.", "cluster_smiles": "[GeH3][Si:1]([GeH3])([GeH3])[GeH3:2]", "etchant_smiles": "[OH:3][O:4]C(C)=O.F", "numbered_atoms": "1 is the centre, 2 leaves it, and 3 or an atom like it attacks, and parts from 4. Protons on N, O, S and halogens are free to move, so the names are of the starting forms.", "total_charge": 0, "method": {"search": "A learned potential (OrbMol-v2), with a correction for the solvent that we fitted to DFT, searched at random for the complexes, intermediates and saddles, with protons passing directly or by way of the other molecules. It kept only paths on which the named etchant breaks the named bond, though a water may bind the centre too, and which leave the cluster's other bonds whole. So an attack by another of the molecules, on another bond or on a capping group may be faster. Most of that search ran on a quicker network that we taught to copy the potential, which then refined the lowest. All structures are closed shells, so no path by way of radicals, or of the solid's own electrons and holes, was searched.", "structures_and_vibrations": "B3LYP-D4 in PySCF, in a C-PCM continuum of water with SMD's radii (but at least 2 Å for metals), then converged the lowest candidates, followed each saddle downhill to both its ends by relaxations in short steps, and gave the vibrations, by differences of its forces. Its basis is def2-SVP on H to F, and def2-TZVP on heavier atoms without the main groups' f functions, with diffuse functions on N, chalcogens and halogens. Every structure, vibration and energy here is from DFT or beyond. ", "energies": "Final energies are single points by PySCF, in the def2-TZVPD basis with density fitting, in SMD's continuum of water at 25 °C, with SMD18's radii for Br and I and at least 2 Å for each metal. Elements past Kr have def2's scalar-relativistic core potentials, and there is no other relativity, no spin–orbit coupling and no counterpoise correction. The second continuum is C-PCM, with 1.2 times the van der Waals radii (1.32 Å for H, and at least 2.4 Å for metals) and no surface tensions. The values in a vacuum are on the same structures. There most ions with two or more negative charges don't bind their last electrons, which only the basis holds in. CCSD(T) is a composite estimate of its basis limit in a vacuum, with ωB97M-V's solvation energy added: Hartree–Fock in quadruple zeta, MP2's correlation extrapolated from triple and quadruple zeta (both by PySCF), and Psi4's DLPNO-CCSD(T) less its local MP2 in triple zeta, with its normal cut-offs, but for a tight one on pairs and looser ones on triples. The bases are jun-cc-pV(n+d)Z for H, B to F and Al to Cl, cc-pwCVnZ for the d block, and aug-cc-pwCVnZ less its highest diffuse shell for the heavier p block, with core potentials from Cu on. The d block's outer cores and the heavier p block's d shells are correlated, and other cores are frozen. On 14 small reactions of ours, the local approximation was 0.014 eV (0.6% of their mean size) from canonical CCSD(T) on average, and at most 0.04 eV (3%), and bound every complex a little too weakly.", "charges_and_bond_orders": "Charges, Wiberg's bond orders (both in intrinsic atomic orbitals) and frontier levels are ωB97M-V's in SMD. Atoms are numbered by their lines in that point's own structure, and angles are in degrees.", "free_energies": "A free energy adds to each method's energy the zero-point and thermal terms of a rigid rotor and harmonic oscillator, with Grimme's free-rotor entropy for soft modes, at 1 mol/L. Each state is the lowest arrangement that was found for it, with no symmetry number or entropy of conformers, so values are for one bond. Changes of conformer and of hydrogen bonds, the moves of protons away from an intermediate's centre or within the reactants' and products' complexes, and a metal's uptake of water are all taken to be fast.", "barriers_and_rates": "The barrier is the largest rise in free energy along the path, from the separate reactants, their complex, or any intermediate that is reached before that rise's top. B3LYP-D4, with estimated thermal terms, judges which minima off the path are so reached. But where such a minimum seemed deep enough to raise the barrier, and its way in lay within about 30 kJ/mol of that top, ωB97M-V at 25 °C settles it for all methods. Every method's barrier is along the path that is lowest by ωB97M-V, which needn't be its own lowest. Rates are Eyring's, with no tunnelling or recrossing. The continuum is that of pure water at 25 °C at every temperature, which is a rough stand-in for a hot or concentrated bath, and its own entropy is counted in the energy. Bringing molecules together costs a gas's entropy here, so a barrier from the separate reactants probably grows too fast with temperature, by roughly 15 kJ/mol in 100 K, and these rates give no reliable activation energy."}, "known_errors": "These calculations missed their check against measurements, in every method. On 31 measured rates of molecules in water, ωB97M-V's barriers are 13 kJ/mol (17%) off on average, which is over a hundredfold in rate. It orders 49 of 53 clearly different pairs of molecules' rates rightly, but its differences are about as far off as the measured ones are large. Against 19 etch rates of Si, Ge and their compounds, each taken as one site's barrier, it's 27 kJ/mol (30%) off, and orders only 16 of 21 clear pairs rightly, so it doesn't predict selectivities. Its 22 activation energies are 30 kJ/mol (51%) too low on average. No molecule tested an oxidation, fluoride's attack on Si, or any bond of Si or Ge but Si–O, and nothing tested HfO₂, ZrO₂, a low-k film or any III–V compound but AlN. For bonds of Ge, ωB97M-V rightly makes SiGe slower than Si in TMAH, but with a barrier 40 kJ/mol (46%) too high. That of Ge in H₂O₂ is 57 (83%) too high, which wrongly makes it slower than Si there, though it really etches far faster. In our oxidations by peroxides, ωB97M-V is on average 14 kJ/mol (about 12% of the barrier) above CCSD(T) at 100 highest saddles whose O–O is over 1.7 Å, by up to 49, but on average level with it at 292 shorter ones. So a barrier with a long O–O is probably too high, and its choice between two mechanisms with unlike O–O lengths is unreliable. The products' complex is the lowest oxidised form that was found, which may lie further steps beyond the last saddle. In our own tests, three new searches in place of the one, with an earlier and less thorough way of following them up, moved 102 barriers by 4 kJ/mol (6%) on average, 13 of them by over 10, and by at most 26. Converging and vibrating the structures again in a triple-zeta basis on every atom moved 21 smaller cases' barriers by 1.2 kJ/mol (1.4%) on average, and by at most 4. The forces leave out the grid's response. Adding it, on a finer grid, moved 34 structures' free energies by 0.3 kJ/mol on average (0.4% of a typical barrier), and by at most 3.", "separate_reactants": {"about": "The zero of every level is the cluster alone at 1 mol/L, and the etchant together with its waters at 1 mol/L, each in the continuum. That leaves out the coming together of C₂H₄O₃ and HF from a dilute bath, whose free energy is +7 kJ/mol by ωB97M-V at 1 mol/L, from three waters round each.", "cluster": {"centre": "Si2", "centre's_charge": -0.01, "centre's_neighbours": [{"atoms": "Si2–Ge5", "group": "GeH₃, which leaves", "length_ang": 2.39, "bond_order": 0.99, "charge": 0.26}, {"atoms": "Si2–Ge1", "group": "GeH₃", "length_ang": 2.391, "bond_order": 0.99, "charge": 0.26, "angle_from_the_leaving_atom": 110}, {"atoms": "Si2–Ge3", "group": "GeH₃", "length_ang": 2.39, "bond_order": 0.99, "charge": 0.26, "angle_from_the_leaving_atom": 110}, {"atoms": "Si2–Ge4", "group": "GeH₃", "length_ang": 2.39, "bond_order": 0.99, "charge": 0.26, "angle_from_the_leaving_atom": 109}], "highest_filled_eV": -9.429, "lowest_empty_eV": 1.187}, "etchant_with_its_waters": {"molecules": "C₂H₄O₃ + HF + 3 H₂O", "highest_filled_eV": -11.069}}, "mechanism": "oxidation in one step", "lowest_path_found": [{"point": "the reactants' complex", "molecules": "Ge₄SiH₁₂ + C₂H₄O₃ + F⁻ + H₃O⁺ + 2 H₂O", "free_energy_at_25_C_kJ_per_mol": {"ωB97M-V": 24.1, "PBE0-D3(BJ)": 19.1, "r²SCAN-D4": 24.2, "LC-ωPBE-D3(BJ)": 17.3}, "energy_without_thermal_terms_by_ωB97M-V_kJ_per_mol": -32.9, "centre": "Si2", "centre's_charge": -0.02, "centre's_neighbours": [{"atoms": "Si2–Ge5", "group": "GeH₃, which leaves", "length_ang": 2.392, "bond_order": 0.99, "charge": 0.26}, {"atoms": "Si2–Ge1", "group": "GeH₃", "length_ang": 2.391, "bond_order": 0.99, "charge": 0.25, "angle_from_the_leaving_atom": 108}, {"atoms": "Si2–Ge3", "group": "GeH₃", "length_ang": 2.392, "bond_order": 0.99, "charge": 0.25, "angle_from_the_leaving_atom": 109}, {"atoms": "Si2–Ge4", "group": "GeH₃", "length_ang": 2.39, "bond_order": 0.99, "charge": 0.25, "angle_from_the_leaving_atom": 108}]}, {"point": "saddle 1", "what": "Between the two ends of its descents, Si2–O6 forms, Ge5–O6 forms, Si2–Ge5 breaks, O6–O7 breaks, H27 moves from O6 to O13, H31 moves from F11 to O10 and H34 moves from O13 to O14.", "unstable_mode_per_cm": "393i", "that_mode_mostly_changes": ["O6–O7", "Ge5–O6", "Si2–O6"], "free_energy_at_25_C_kJ_per_mol": {"ωB97M-V": 125.6, "PBE0-D3(BJ)": 117.1, "r²SCAN-D4": 94.9, "LC-ωPBE-D3(BJ)": 143.0, "ωB97M-V in C-PCM": 129.3}, "energy_without_thermal_terms_by_ωB97M-V_kJ_per_mol": 74.9, "centre": "Si2", "centre's_charge": 0.35, "centre's_neighbours": [{"atoms": "Si2–Ge5", "group": "GeH₃, which leaves", "length_ang": 2.465, "bond_order": 0.8, "charge": 0.22}, {"atoms": "Si2–Ge1", "group": "GeH₃", "length_ang": 2.399, "bond_order": 0.95, "charge": 0.2, "angle_from_the_leaving_atom": 122}, {"atoms": "Si2–Ge3", "group": "GeH₃", "length_ang": 2.522, "bond_order": 0.76, "charge": 0.04, "angle_from_the_leaving_atom": 89}, {"atoms": "Si2–Ge4", "group": "GeH₃", "length_ang": 2.399, "bond_order": 0.95, "charge": 0.2, "angle_from_the_leaving_atom": 124}, {"atoms": "Si2–O6", "group": "O(O)", "length_ang": 1.877, "bond_order": 0.39, "charge": -0.52, "hydrogen_bonds_accepted": 1, "angle_from_the_leaving_atom": 74}], "other_changing_bonds": [{"atoms": "Ge5–O6", "length_ang": 2.643, "bond_order": 0.12}, {"atoms": "O6–O7", "length_ang": 1.571, "bond_order": 0.8}, {"atoms": "O10–H31", "length_ang": 1.401, "bond_order": 0.26}, {"atoms": "F11–H31", "length_ang": 1.021, "bond_order": 0.54}, {"atoms": "O13–H34", "length_ang": 1.471, "bond_order": 0.22}, {"atoms": "O14–H34", "length_ang": 1.049, "bond_order": 0.61}]}, {"point": "the products' complex", "molecules": "Ge₄SiH₁₂O + C₂H₄O₂ + HF + 3 H₂O", "free_energy_at_25_C_kJ_per_mol": {"ωB97M-V": -387.3, "PBE0-D3(BJ)": -368.3, "r²SCAN-D4": -370.4, "LC-ωPBE-D3(BJ)": -385.8, "ωB97M-V in C-PCM": -374.6}, "energy_without_thermal_terms_by_ωB97M-V_kJ_per_mol": -446.9, "centre": "Si2", "centre's_charge": 0.6, "centre's_neighbours": [{"atoms": "Si2–Ge5", "group": "GeH₃(O), which leaves", "length_ang": 3.183, "bond_order": 0, "charge": 0.81}, {"atoms": "Si2–Ge1", "group": "GeH₃", "length_ang": 2.399, "bond_order": 0.94, "charge": 0.2}, {"atoms": "Si2–Ge3", "group": "GeH₃", "length_ang": 2.395, "bond_order": 0.96, "charge": 0.22}, {"atoms": "Si2–Ge4", "group": "GeH₃", "length_ang": 2.4, "bond_order": 0.95, "charge": 0.2}, {"atoms": "Si2–O6", "group": "O(Ge)", "length_ang": 1.668, "bond_order": 0.74, "charge": -0.93, "hydrogen_bonds_accepted": 1}], "imaginary_modes_counted_as_real_per_cm": ["12i"]}], "barrier": {"at_25_C_kJ_per_mol": {"ωB97M-V": 125.6, "PBE0-D3(BJ)": 117.1, "r²SCAN-D4": 94.9, "LC-ωPBE-D3(BJ)": 143.0, "ωB97M-V in C-PCM": 129.3}, "range_over_the_methods_kJ_per_mol": 48.1, "that_range_as_percent_of_ωB97M-V's_barrier": 38, "by_ωB97M-V_it_runs": "from the separate reactants to saddle 1", "its_parts_by_ωB97M-V_kJ_per_mol": {"energy_in_a_vacuum": 94.8, "the_continuum": -19.9, "zero_point_energy": -5.3, "thermal_enthalpy": 2.1, "minus_T_times_entropy": 53.9}, "the_same_rise_by_the_structures'_B3LYP-D4_kJ_per_mol": 120.7}, "rates": [{"celsius": 25, "barrier_by_ωB97M-V_kJ_per_mol": 125.6, "log10_of_the_rate_per_second_with_1_mol_per_L_of_etchant_with_its_parts_together": {"ωB97M-V": -9.2, "PBE0-D3(BJ)": -7.7, "r²SCAN-D4": -3.8, "LC-ωPBE-D3(BJ)": -12.3, "ωB97M-V in C-PCM": -9.9}}, {"celsius": 80, "barrier_by_ωB97M-V_kJ_per_mol": 135.8, "log10_of_the_rate_per_second_with_1_mol_per_L_of_etchant_with_its_parts_together": {"ωB97M-V": -7.2, "PBE0-D3(BJ)": -6.0, "r²SCAN-D4": -2.7, "LC-ωPBE-D3(BJ)": -9.8, "ωB97M-V in C-PCM": -7.8}}], "net_reaction": {"about": "That bond's reaction with the neutral reagent, between separate molecules in the continuum with no explicit water, each at 1 mol/L but for water, which is pure. The path's own products may differ from these, as by taking up water. Against eight measured equilibria, ωB97M-V's net reactions are 28 kJ/mol (109%) too favourable for the four in which HF replaces a borate's OH, and 6 (47%) off on average for the rest.", "smiles": "CC(=O)OO + [GeH3][Si]([GeH3])([GeH3])[GeH3] >> CC(=O)O + [GeH3][O][Si]([GeH3])([GeH3])[GeH3]", "free_energy_at_25_C_kJ_per_mol": {"ωB97M-V": -402.5, "PBE0-D3(BJ)": -378.5, "r²SCAN-D4": -383.0, "LC-ωPBE-D3(BJ)": -396.5, "CCSD(T)": -405.8, "ωB97M-V in C-PCM": -398.1}, "energy_without_thermal_terms_by_ωB97M-V_kJ_per_mol": -405.4}, "other_saddles_or_held_points": {"about": "These are the structures' own B3LYP-D4 energies, with no thermal terms, above the reactants' complex. None is on the paths above.", "list": [{"between": ["the reactants' complex", "an adduct"], "is_a_saddle": true, "energy_kJ_per_mol": 93.9, "changing_bonds_ang": ["Si–O 2.00", "O–H 2.10"]}, {"between": ["the products' complex", "an adduct"], "is_a_saddle": true, "energy_kJ_per_mol": 102.4, "changing_bonds_ang": ["Si–Ge 2.47", "Si–O 1.84", "Ge–O 2.64", "O–O 1.57"]}]}, "starts_in_the_search": 7244, "series": ["Si–GeH₃, with H or GeH₃ on the centre, in which what changes is the number of GeH₃ groups on the centre", "Si–GeH₃, with OH or GeH₃ on the centre, in which what changes is the number of GeH₃ groups on the centre", "Si–GeH₃, with F or GeH₃ on the centre, in which what changes is the number of GeH₃ groups on the centre", "Si–GeH₃, with GeH₃ or OSiH₃ on the centre, in which what changes is the number of OSiH₃ groups on the centre", "Si(GeH₃)₃–GeH₃ with each etchant"], "structures_ang": {"the separate cluster": ["Ge 1.841 -1.456 0.457", "Si -0.002 -0.003 0.002", "Ge -2.052 -1.191 0.312", "Ge 0.139 0.776 -2.253", "Ge 0.071 1.870 1.486", "H 1.792 -1.970 1.913", "H 1.818 -2.680 -0.484", "H 3.182 -0.719 0.255", "H -2.167 -1.719 1.758", "H -2.137 -2.396 -0.649", "H -3.263 -0.273 0.038", "H 0.094 -0.407 -3.244", "H -1.035 1.722 -2.582", "H 1.457 1.546 -2.484", "H 1.375 2.672 1.290", "H -1.120 2.818 1.228", "H 0.008 1.409 2.958"], "the reactants' complex": ["Ge 0.941 2.839 -1.301", "Si -0.300 0.893 -1.926", "Ge -2.549 1.159 -1.154", "Ge 0.722 -1.091 -1.070", "Ge -0.324 0.742 -4.313", "O -0.393 -2.002 3.613", "O -0.885 -2.734 2.487", "C -1.764 -2.033 1.741", "C -2.337 -2.888 0.655", "O -2.054 -0.873 1.957", "F 2.059 -1.714 3.144", "O 2.193 0.562 2.516", "O 3.699 0.810 0.361", "O -0.303 1.290 2.296", "H 0.334 4.095 -1.963", "H 2.414 2.730 -1.754", "H 0.929 3.054 0.226", "H -3.284 2.179 -2.053", "H -3.329 -0.170 -1.205", "H -2.584 1.694 0.291", "H 0.029 -2.344 -1.642", "H 0.677 -1.161 0.465", "H 2.205 -1.137 -1.507", "H -0.946 2.011 -4.936", "H -1.152 -0.475 -4.779", "H 1.107 0.586 -4.871", "H 0.600 -1.923 3.398", "H -3.365 -3.158 0.945", "H -2.382 -2.295 -0.269", "H -1.753 -3.803 0.499", "H 2.155 -0.516 2.797", "H 1.240 0.867 2.364", "H 2.713 0.669 1.662", "H 3.601 1.665 -0.089", "H 3.472 0.152 -0.318", "H -0.890 0.506 2.230", "H -0.496 1.815 1.503"], "saddle 1": ["Ge -0.164 1.413 2.905", "Si 1.048 -0.033 1.422", "Ge 2.456 -1.015 3.270", "Ge -0.054 -2.116 0.975", "Ge 3.111 0.694 0.284", "O 0.509 0.812 -0.164", "O -1.026 0.958 -0.464", "C -1.372 2.177 -0.789", "C -0.413 3.310 -0.664", "O -2.535 2.328 -1.214", "F -3.629 0.307 -1.974", "O -2.038 -3.609 -2.165", "O 0.627 -0.598 -2.484", "O -1.747 -1.221 -3.048", "H -1.397 2.112 2.285", "H -0.665 0.628 4.141", "H 0.757 2.535 3.445", "H 3.550 -0.072 3.858", "H 3.252 -2.291 2.853", "H 1.637 -1.471 4.517", "H -0.356 -2.886 2.284", "H -1.399 -1.963 0.223", "H 0.832 -3.047 0.112", "H 3.131 1.150 -1.192", "H 3.674 1.864 1.128", "H 4.122 -0.475 0.406", "H 0.687 -0.077 -1.642", "H -0.928 4.250 -0.890", "H 0.418 3.155 -1.369", "H 0.019 3.331 0.346", "H -3.196 1.158 -1.609", "H -2.927 -3.970 -2.315", "H -1.933 -3.585 -1.199", "H -0.775 -0.915 -2.797", "H 1.031 -0.042 -3.167", "H -2.416 -0.624 -2.618", "H -1.891 -2.172 -2.690"], "the products' complex": ["Ge -2.247 0.492 -3.619", "Si -1.589 -0.557 -1.564", "Ge 0.029 -2.256 -2.045", "Ge -3.536 -1.548 -0.571", "Ge -1.678 1.894 0.465", "O -0.899 0.584 -0.560", "O 0.732 0.431 2.620", "C 0.833 -0.692 1.946", "C -0.327 -1.623 2.128", "O 1.808 -0.963 1.236", "F 2.408 3.158 -0.059", "O 1.747 0.983 -0.821", "O 4.376 -0.043 1.883", "O 2.727 2.081 2.467", "H -1.045 1.194 -4.291", "H -3.342 1.556 -3.389", "H -2.803 -0.553 -4.610", "H 0.349 -3.128 -0.815", "H 1.348 -1.654 -2.571", "H -0.546 -3.176 -3.144", "H -4.558 -0.469 -0.153", "H -3.205 -2.398 0.673", "H -4.215 -2.465 -1.611", "H -0.510 2.803 0.846", "H -2.715 2.577 -0.439", "H -2.321 1.176 1.657", "H 0.758 0.897 -0.790", "H -0.219 -2.121 3.106", "H -1.271 -1.062 2.139", "H -0.337 -2.381 1.337", "H 2.112 2.226 -0.403", "H 2.042 0.332 -0.151", "H 1.536 1.056 2.508", "H 4.920 0.027 1.084", "H 3.527 -0.437 1.582", "H 2.634 2.595 1.638", "H 3.474 1.461 2.289"]}, "run_times": ["search by a learned potential (OrbMol-v2) plus a model of solvation (37 atoms): 885 s on 32 vCPUs (AMD EPYC).", "convergence of saddles, with the descents to their ends, by B3LYP-D4 in C-PCM water, in PySCF, 3 runs (37 atoms): 2,210 to 4,021 s each on 16 vCPUs (AMD EPYC).", "relaxation of the lowest candidates by B3LYP-D4 in C-PCM water, in PySCF, 4 runs (37 atoms): 486 to 1,368 s each on 16 vCPUs (AMD EPYC).", "vibrations by B3LYP-D4 in C-PCM water, in PySCF, 8 runs (37 atoms): 1,007 to 2,214 s each on 32 vCPUs (AMD EPYC, Intel Xeon).", "def2-TZVPD single points in PySCF, in four functionals in SMD water, and in ωB97M-V also in C-PCM and a vacuum, 8 runs (37 atoms): 796 to 1,174 s each on 16 vCPUs (AMD EPYC).", "search by a learned potential (OrbMol-v2) plus a model of solvation, 3 runs (17 to 20 atoms): 27 to 1,059 s each on 16 vCPUs (AMD EPYC, Intel Xeon).", "relaxation of the lowest candidates by B3LYP-D4 in C-PCM water, in PySCF, 2 runs (17 to 18 atoms): 55 to 540 s each on 8 vCPUs (AMD EPYC, Intel Xeon).", "vibrations by B3LYP-D4 in C-PCM water, in PySCF, 3 runs (17 to 20 atoms): 291 to 345 s each on 16 vCPUs (AMD EPYC, Intel Xeon).", "relaxation of the lowest candidates by B3LYP-D4 in C-PCM water, in PySCF, 3 runs (8 to 20 atoms): 30 to 468 s each on 4 vCPUs (AMD EPYC).", "search by a learned potential (OrbMol-v2) plus a model of solvation, 2 runs (8 to 9 atoms): 22 to 279 s each on 4 vCPUs (AMD EPYC).", "vibrations by B3LYP-D4 in C-PCM water, in PySCF, 2 runs (8 to 9 atoms): 50 to 58 s each on 4 vCPUs (AMD EPYC).", "def2-TZVPD single points in PySCF, in four functionals in SMD water, and in ωB97M-V also in C-PCM and a vacuum, 5 runs (8 to 20 atoms): 44 to 467 s each on 4 vCPUs (AMD EPYC)."]}